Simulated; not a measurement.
{"formula": "YHf2ZrN4", "space_group": "Imma", "property": "Bader charges", "method": {"name": "r²SCAN, with Bader's analysis of the density", "program": "our DFT code", "known_error": "In our tests on over 100 crystals, our DFT code's and VASP's mean charges of an element differed by 0.01 e in the median, and by about 0.3 e at most, in perchlorates, where our DFT code's match a calculation with all the electrons."}, "notes": ["Sites are numbered by element in the order of the structure's list, and are given only where an element's atoms differ by 0.05 e or more.", "A Bader charge is not an oxidation state: in a salt it's usually smaller, and in an alloy it also counts how the atoms share the space.", "Our own script averages the atoms' charges, and gives any maximum of the density on a bond between two like atoms of a non-metal or metalloid to those atoms.", "Electrons between the atoms, as in an electride, count as an atom's unless the density has a maximum there.", "The values leave out spin–orbit coupling."], "values": {"mean_charges_e": {"Y": 1.78, "Hf": 2.15, "Zr": 1.88, "N": -1.99}, "charges_of_unlike_sites_e": {"Hf1": 2.12, "Hf2": 2.18}, "mean_basin_volumes_Å3": {"Y": 12.3, "Hf": 11.1, "Zr": 12.4, "N": 13.0}}, "structure": {"cell": {"a": 6.525, "b": 6.55, "c": 9.237}, "sites": [["Y", "4c", 0.25, 0.25, 0.25], ["Hf", "4a", 0, 0, 0], ["Hf", "4d", 0.25, 0.25, 0.75], ["Zr", "4b", 0, 0, 0.5], ["N", "8h", 0, 0.0158, 0.7538], ["N", "8i", 0.2423, 0.25, 0.9924]], "relaxed_in": "r²SCAN", "starting_structure": "a calculated one from the Alexandria database"}, "ground_state": {"method": "r²SCAN", "program": "our DFT code", "energy_above_hull_meV_per_atom": 41, "magnetic_order": "none"}, "run_times": {"this_property": ["Our DFT code, r²SCAN single point with Bader charges (16 atoms, 8×8×8 k-mesh): 16 s on 16 vCPUs (AMD EPYC)."]}}